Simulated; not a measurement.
{"subject": "A step of wet etching: the Si–C bond of Si(CH₃)₂(OH)–CH₃, attacked in water by F⁻, with 3 further water molecules", "context": "The cluster is a free molecule that stands for one site of a low-k organosilicate, with no lattice to hold it. The etchant is met in ammonium fluoride and buffered HF. Clusters and etchants are crossed systematically, so this needn't be a workable etch, and one step's rate isn't a film's etch rate.", "cluster_smiles": "C[Si:1](C)(O)[CH3:2]", "etchant_smiles": "[F-:3]", "numbered_atoms": "1 is the centre, 2 leaves it, and 3 or an atom like it attacks. Protons on N, O, S and halogens are free to move, so the names are of the starting forms.", "total_charge": -1, "method": {"search": "A learned potential (OrbMol-v2), with a correction for the solvent that we fitted to DFT, searched at random for the complexes, intermediates and saddles, with protons passing directly or by way of the other molecules. It kept only paths on which the named etchant breaks the named bond, though a water may bind the centre too, and which leave the cluster's other bonds whole. So an attack by another of the molecules, on another bond or on a capping group may be faster. Most of that search ran on a quicker network that we taught to copy the potential, which then refined the lowest. All structures are closed shells, so no path by way of radicals, or of the solid's own electrons and holes, was searched.", "structures_and_vibrations": "B3LYP-D4 in PySCF, in a C-PCM continuum of water with SMD's radii (but at least 2 Å for metals), then converged the lowest candidates, followed each saddle downhill to both its ends by relaxations in short steps, and gave the vibrations, by differences of its forces. Its basis is def2-SVP on H to F, and def2-TZVP on heavier atoms without the main groups' f functions, with diffuse functions on N, chalcogens and halogens. Every structure, vibration and energy here is from DFT or beyond. ", "energies": "Final energies are single points by PySCF, in the def2-TZVPD basis with density fitting, in SMD's continuum of water at 25 °C, with SMD18's radii for Br and I and at least 2 Å for each metal. Elements past Kr have def2's scalar-relativistic core potentials, and there is no other relativity, no spin–orbit coupling and no counterpoise correction. The second continuum is C-PCM, with 1.2 times the van der Waals radii (1.32 Å for H, and at least 2.4 Å for metals) and no surface tensions. The values in a vacuum are on the same structures. There most ions with two or more negative charges don't bind their last electrons, which only the basis holds in. CCSD(T) is a composite estimate of its basis limit in a vacuum, with ωB97M-V's solvation energy added: Hartree–Fock in quadruple zeta, MP2's correlation extrapolated from triple and quadruple zeta (both by PySCF), and Psi4's DLPNO-CCSD(T) less its local MP2 in triple zeta, with its normal cut-offs, but for a tight one on pairs and looser ones on triples. The bases are jun-cc-pV(n+d)Z for H, B to F and Al to Cl, cc-pwCVnZ for the d block, and aug-cc-pwCVnZ less its highest diffuse shell for the heavier p block, with core potentials from Cu on. The d block's outer cores and the heavier p block's d shells are correlated, and other cores are frozen. On 14 small reactions of ours, the local approximation was 0.014 eV (0.6% of their mean size) from canonical CCSD(T) on average, and at most 0.04 eV (3%), and bound every complex a little too weakly.", "charges_and_bond_orders": "Charges, Wiberg's bond orders (both in intrinsic atomic orbitals) and frontier levels are ωB97M-V's in SMD. Atoms are numbered by their lines in that point's own structure, and angles are in degrees.", "free_energies": "A free energy adds to each method's energy the zero-point and thermal terms of a rigid rotor and harmonic oscillator, with Grimme's free-rotor entropy for soft modes, at 1 mol/L. Each state is the lowest arrangement that was found for it, with no symmetry number or entropy of conformers, so values are for one bond. Changes of conformer and of hydrogen bonds, the moves of protons away from an intermediate's centre or within the reactants' and products' complexes, and a metal's uptake of water are all taken to be fast.", "barriers_and_rates": "The barrier is the largest rise in free energy along the path, from the separate reactants, their complex, or any intermediate that is reached before that rise's top. B3LYP-D4, with estimated thermal terms, judges which minima off the path are so reached. But where such a minimum seemed deep enough to raise the barrier, and its way in lay within about 30 kJ/mol of that top, ωB97M-V at 25 °C settles it for all methods. Every method's barrier is along the path that is lowest by ωB97M-V, which needn't be its own lowest. Rates are Eyring's, with no tunnelling or recrossing. The continuum is that of pure water at 25 °C at every temperature, which is a rough stand-in for a hot or concentrated bath, and its own entropy is counted in the energy. Bringing molecules together costs a gas's entropy here, so a barrier from the separate reactants probably grows too fast with temperature, by roughly 15 kJ/mol in 100 K, and these rates give no reliable activation energy."}, "known_errors": "These calculations missed their check against measurements, in every method. On 31 measured rates of molecules in water, ωB97M-V's barriers are 13 kJ/mol (17%) off on average, which is over a hundredfold in rate. It orders 49 of 53 clearly different pairs of molecules' rates rightly, but its differences are about as far off as the measured ones are large. Against 19 etch rates of Si, Ge and their compounds, each taken as one site's barrier, it's 27 kJ/mol (30%) off, and orders only 16 of 21 clear pairs rightly, so it doesn't predict selectivities. Its 22 activation energies are 30 kJ/mol (51%) too low on average. No molecule tested an oxidation, fluoride's attack on Si, or any bond of Si or Ge but Si–O, and nothing tested HfO₂, ZrO₂, a low-k film or any III–V compound but AlN. In our own tests, three new searches in place of the one, with an earlier and less thorough way of following them up, moved 102 barriers by 4 kJ/mol (6%) on average, 13 of them by over 10, and by at most 26. Converging and vibrating the structures again in a triple-zeta basis on every atom moved 21 smaller cases' barriers by 1.2 kJ/mol (1.4%) on average, and by at most 4. The forces leave out the grid's response. Adding it, on a finer grid, moved 34 structures' free energies by 0.3 kJ/mol on average (0.4% of a typical barrier), and by at most 3.", "separate_reactants": {"about": "The zero of every level is the cluster alone at 1 mol/L, and the etchant together with its waters at 1 mol/L, each in the continuum.", "cluster": {"centre": "Si2", "centre's_charge": 1.61, "centre's_neighbours": [{"atoms": "Si2–C4", "group": "CH₃, which leaves", "length_ang": 1.867, "bond_order": 0.82, "charge": -0.92}, {"atoms": "Si2–C1", "group": "CH₃", "length_ang": 1.867, "bond_order": 0.82, "charge": -0.92, "angle_from_the_leaving_atom": 110}, {"atoms": "Si2–C3", "group": "CH₃", "length_ang": 1.862, "bond_order": 0.84, "charge": -0.91, "angle_from_the_leaving_atom": 112}, {"atoms": "Si2–O5", "group": "OH", "length_ang": 1.684, "bond_order": 0.73, "charge": -0.92, "hydrogen_bonds_accepted": 0, "angle_from_the_leaving_atom": 109}], "highest_filled_eV": -10.185, "lowest_empty_eV": 0.965}, "etchant_with_its_waters": {"molecules": "F⁻ + 3 H₂O", "highest_filled_eV": -11.043, "imaginary_modes_counted_as_real_per_cm": ["44i"]}}, "mechanism": "direct: no adduct of the new group was found to lie on the path", "lowest_path_found": [{"point": "the reactants' complex", "molecules": "SiC₃H₁₀O + F⁻ + 3 H₂O", "free_energy_at_25_C_kJ_per_mol": {"ωB97M-V": 26.9, "PBE0-D3(BJ)": 24.4, "r²SCAN-D4": 21.2, "LC-ωPBE-D3(BJ)": 29.7, "CCSD(T)": 28.5, "ωB97M-V in C-PCM": 25.9}, "energy_without_thermal_terms_by_ωB97M-V_kJ_per_mol": -38.2, "centre": "Si2", "centre's_charge": 1.59, "centre's_neighbours": [{"atoms": "Si2–C5", "group": "CH₃, which leaves", "length_ang": 1.865, "bond_order": 0.83, "charge": -0.91}, {"atoms": "Si2–C1", "group": "CH₃", "length_ang": 1.87, "bond_order": 0.81, "charge": -0.92, "angle_from_the_leaving_atom": 111}, {"atoms": "Si2–C3", "group": "CH₃", "length_ang": 1.869, "bond_order": 0.82, "charge": -0.91, "angle_from_the_leaving_atom": 111}, {"atoms": "Si2–O4", "group": "OH", "length_ang": 1.673, "bond_order": 0.75, "charge": -0.92, "hydrogen_bonds_accepted": 1, "angle_from_the_leaving_atom": 106}], "imaginary_modes_counted_as_real_per_cm": ["10i"]}, {"point": "saddle 1", "what": "Between the two ends of its descents, Si2–F6 forms, Si2–C5 breaks and H16 moves from O4 to C5.", "unstable_mode_per_cm": "975i", "that_mode_mostly_changes": ["C5–H16", "O4–H16"], "free_energy_at_25_C_kJ_per_mol": {"ωB97M-V": 171.4, "PBE0-D3(BJ)": 172.8, "r²SCAN-D4": 162.7, "LC-ωPBE-D3(BJ)": 186.8, "CCSD(T)": 173.9, "ωB97M-V in C-PCM": 167.1}, "energy_without_thermal_terms_by_ωB97M-V_kJ_per_mol": 121.7, "centre": "Si2", "centre's_charge": 1.69, "centre's_neighbours": [{"atoms": "Si2–C5", "group": "CH₃, which leaves", "length_ang": 2.529, "bond_order": 0.23, "charge": -0.99}, {"atoms": "Si2–C1", "group": "CH₃", "length_ang": 1.867, "bond_order": 0.81, "charge": -0.91, "angle_from_the_leaving_atom": 89}, {"atoms": "Si2–C3", "group": "CH₃", "length_ang": 1.866, "bond_order": 0.81, "charge": -0.91, "angle_from_the_leaving_atom": 88}, {"atoms": "Si2–O4", "group": "OH", "length_ang": 1.681, "bond_order": 0.7, "charge": -0.93, "hydrogen_bonds_accepted": 2, "angle_from_the_leaving_atom": 74}, {"atoms": "Si2–F6", "group": "F", "length_ang": 1.726, "bond_order": 0.5, "charge": -0.61, "hydrogen_bonds_accepted": 1, "angle_from_the_leaving_atom": 169}], "other_changing_bonds": [{"atoms": "O4–H16", "length_ang": 1.094, "bond_order": 0.55}, {"atoms": "C5–H16", "length_ang": 1.605, "bond_order": 0.25}]}, {"point": "the products' complex", "molecules": "SiC₂H₆OF⁻ + CH₄ + 3 H₂O", "free_energy_at_25_C_kJ_per_mol": {"ωB97M-V": -59.2, "PBE0-D3(BJ)": -53.2, "r²SCAN-D4": -66.2, "LC-ωPBE-D3(BJ)": -50.1, "CCSD(T)": -62.9, "ωB97M-V in C-PCM": -59.5}, "energy_without_thermal_terms_by_ωB97M-V_kJ_per_mol": -110.1, "centre": "Si2", "centre's_charge": 1.75, "centre's_neighbours": [{"atoms": "Si2–C5", "group": "CH₄, which leaves", "length_ang": 4.121, "bond_order": 0, "charge": -0.67}, {"atoms": "Si2–C1", "group": "CH₃", "length_ang": 1.863, "bond_order": 0.78, "charge": -0.94}, {"atoms": "Si2–C3", "group": "CH₃", "length_ang": 1.863, "bond_order": 0.78, "charge": -0.94}, {"atoms": "Si2–O4", "group": "O", "length_ang": 1.602, "bond_order": 0.94, "charge": -1.03, "hydrogen_bonds_accepted": 3}, {"atoms": "Si2–F6", "group": "F", "length_ang": 1.663, "bond_order": 0.57, "charge": -0.62, "hydrogen_bonds_accepted": 0}]}], "barrier": {"at_25_C_kJ_per_mol": {"ωB97M-V": 171.4, "PBE0-D3(BJ)": 172.8, "r²SCAN-D4": 162.7, "LC-ωPBE-D3(BJ)": 186.8, "CCSD(T)": 173.9, "ωB97M-V in C-PCM": 167.1}, "range_over_the_methods_kJ_per_mol": 24.1, "that_range_as_percent_of_ωB97M-V's_barrier": 14, "by_ωB97M-V_it_runs": "from the separate reactants to saddle 1", "its_parts_by_ωB97M-V_kJ_per_mol": {"energy_in_a_vacuum": 50.0, "the_continuum": 71.7, "zero_point_energy": -2.4, "thermal_enthalpy": 0.2, "minus_T_times_entropy": 51.9}, "the_same_rise_by_the_structures'_B3LYP-D4_kJ_per_mol": 194.8}, "rates": [{"celsius": 25, "barrier_by_ωB97M-V_kJ_per_mol": 171.4, "log10_of_the_rate_per_second_with_1_mol_per_L_of_etchant": {"ωB97M-V": -17.2, "PBE0-D3(BJ)": -17.5, "r²SCAN-D4": -15.7, "LC-ωPBE-D3(BJ)": -19.9, "CCSD(T)": -17.7, "ωB97M-V in C-PCM": -16.5}, "log10_of_the_dilute_rate_constant_from_the_separate_reactants_by_ωB97M-V_L_per_mol_s": -17.2}, {"celsius": 80, "barrier_by_ωB97M-V_kJ_per_mol": 181.5, "log10_of_the_rate_per_second_with_1_mol_per_L_of_etchant": {"ωB97M-V": -14.0, "PBE0-D3(BJ)": -14.2, "r²SCAN-D4": -12.7, "LC-ωPBE-D3(BJ)": -16.2, "CCSD(T)": -14.3, "ωB97M-V in C-PCM": -13.3}}], "net_reaction": {"about": "That bond's reaction with the neutral reagent, between separate molecules in the continuum with no explicit water, each at 1 mol/L but for water, which is pure. Against eight measured equilibria, ωB97M-V's net reactions are 28 kJ/mol (109%) too favourable for the four in which HF replaces a borate's OH, and 6 (47%) off on average for the rest. Against the NBS tables (Wagman et al., J. Phys. Chem. Ref. Data 11, Suppl. 2, 1982), ωB97M-V in SMD hydrates a lone HF 14 kJ/mol (43%) too weakly, and a water 4 kJ/mol (16%) too strongly, which by itself makes the side with HF too high.", "smiles": "C[Si](C)(C)O + F >> C + C[Si](C)(O)F", "free_energy_at_25_C_kJ_per_mol": {"ωB97M-V": -148.8, "PBE0-D3(BJ)": -140.6, "r²SCAN-D4": -154.1, "LC-ωPBE-D3(BJ)": -142.8, "CCSD(T)": -147.3, "ωB97M-V in C-PCM": -153.1}, "energy_without_thermal_terms_by_ωB97M-V_kJ_per_mol": -147.9}, "other_saddles_or_held_points": {"about": "These are the structures' own B3LYP-D4 energies, with no thermal terms, above the reactants' complex. None is on the paths above.", "list": [{"between": ["the products' complex", "an intermediate with the bond broken and nothing in its place"], "is_a_saddle": false, "energy_kJ_per_mol": 122.3, "changing_bonds_ang": ["Si–F 3.68"]}, {"between": ["the reactants' complex", "an adduct"], "is_a_saddle": true, "energy_kJ_per_mol": 144.0, "changing_bonds_ang": ["Si–O 2.36", "O–H 1.42", "F–H 1.01", "O–H 1.56", "O–H 1.03"]}, {"between": ["the reactants' complex", "an intermediate with the bond broken and nothing in its place"], "is_a_saddle": true, "energy_kJ_per_mol": 183.3, "changing_bonds_ang": ["Si–C 2.10", "C–H 1.29", "F–H 1.31"]}]}, "starts_in_the_search": 8701, "series": ["Si–CH₃, with OH or CH₃ on the centre, in which what changes is the number of CH₃ groups on the centre", "Si(CH₃)₂(OH)–CH₃ with each etchant"], "structures_ang": {"the separate cluster": ["C 0.911 1.222 0.912", "Si -0.200 0.143 -0.131", "C 0.673 -0.459 -1.662", "C -0.860 -1.277 0.886", "O -1.486 1.062 -0.714", "H 0.367 1.624 1.784", "H 1.302 2.073 0.330", "H 1.771 0.643 1.290", "H 1.034 0.386 -2.272", "H 1.545 -1.077 -1.388", "H 0.004 -1.074 -2.286", "H -1.527 -1.919 0.288", "H -0.032 -1.901 1.262", "H -1.428 -0.909 1.757", "H -2.073 1.462 -0.056"], "the reactants' complex": ["C 0.791 0.673 -1.246", "Si 1.134 -0.073 0.434", "C 1.725 -1.836 0.242", "O -0.263 -0.039 1.353", "C 2.380 0.948 1.375", "F -2.338 -1.066 0.264", "O -1.570 -2.435 -1.811", "O -1.569 2.446 1.285", "O -3.266 1.194 -0.592", "H 1.704 0.676 -1.866", "H 0.437 1.713 -1.154", "H 0.020 0.097 -1.784", "H 2.653 -1.872 -0.353", "H 0.970 -2.453 -0.273", "H 1.931 -2.296 1.222", "H -1.071 -0.481 0.949", "H 2.570 0.520 2.373", "H 2.025 1.983 1.507", "H 3.340 0.985 0.833", "H -0.653 -2.169 -1.970", "H -1.849 -1.907 -1.012", "H -2.210 2.146 0.603", "H -1.025 1.640 1.424", "H -2.939 1.309 -1.497", "H -2.926 0.298 -0.305"], "saddle 1": ["C -1.700 0.994 0.522", "Si -0.104 0.040 0.696", "C 0.484 -0.403 2.411", "O 0.465 -0.830 -0.625", "C -1.427 -2.115 0.676", "F 0.962 1.373 0.441", "O 3.123 -1.228 -0.951", "O 0.227 0.454 -3.055", "O 0.725 2.956 -1.775", "H -1.589 2.008 0.942", "H -1.952 1.102 -0.546", "H -2.546 0.499 1.021", "H 1.344 -1.091 2.344", "H -0.298 -0.898 3.004", "H 0.818 0.499 2.951", "H -0.270 -1.570 -0.293", "H -0.960 -3.069 0.993", "H -2.174 -2.358 -0.106", "H -1.999 -1.746 1.545", "H 2.147 -1.086 -0.837", "H 3.334 -0.796 -1.792", "H 0.288 -0.064 -2.217", "H 0.367 1.375 -2.752", "H 0.808 2.461 -0.932", "H -0.074 3.494 -1.666"], "the products' complex": ["C -0.097 -1.135 2.123", "Si -0.866 0.289 1.200", "C -2.406 -0.225 0.286", "O 0.173 1.105 0.295", "C 0.789 -2.071 -1.745", "F -1.419 1.301 2.398", "O -0.305 1.436 -2.285", "O 0.553 3.702 0.684", "O 2.721 0.419 0.244", "H -0.830 -1.624 2.786", "H 0.752 -0.795 2.740", "H 0.280 -1.890 1.416", "H -2.154 -0.938 -0.516", "H -2.898 0.645 -0.179", "H -3.130 -0.712 0.960", "H 0.405 2.721 0.538", "H 1.301 -1.274 -2.305", "H 0.860 -3.016 -2.302", "H 1.263 -2.186 -0.759", "H -0.157 0.568 -2.686", "H -0.267 -1.800 -1.609", "H 1.080 3.986 -0.077", "H -0.136 1.291 -1.306", "H 1.745 0.659 0.269", "H 2.744 -0.457 -0.167"]}, "run_times": ["search by a learned potential (OrbMol-v2) plus a model of solvation (25 atoms): 670 s on 32 vCPUs (AMD EPYC).", "convergence of saddles, with the descents to their ends, by B3LYP-D4 in C-PCM water, in PySCF, 6 runs (25 atoms): 68 to 663 s each on 8 vCPUs (AMD EPYC, Intel Xeon).", "relaxation of the lowest candidates by B3LYP-D4 in C-PCM water, in PySCF, 2 runs (25 atoms): 319 to 571 s each on 8 vCPUs (AMD EPYC, Intel Xeon).", "vibrations by B3LYP-D4 in C-PCM water, in PySCF, 3 runs (25 atoms): 421 to 509 s each on 16 vCPUs (AMD EPYC, Intel Xeon).", "def2-TZVPD single points in PySCF, in four functionals in SMD water, and in ωB97M-V also in C-PCM and a vacuum, 9 runs (2 to 25 atoms): 11 to 648 s each on 4 vCPUs (AMD EPYC, Intel Xeon).", "search by a learned potential (OrbMol-v2) plus a model of solvation, 3 runs (10 to 15 atoms): 17 to 170 s each on 16 vCPUs (AMD EPYC, Intel Xeon).", "relaxation of the lowest candidates by B3LYP-D4 in C-PCM water, in PySCF, 5 runs (2 to 15 atoms): 12 to 149 s each on 4 vCPUs (AMD EPYC, Intel Xeon).", "vibrations by B3LYP-D4 in C-PCM water, in PySCF, 5 runs (2 to 15 atoms): 7 to 264 s each on 4 vCPUs (AMD EPYC, Intel Xeon).", "search by a learned potential (OrbMol-v2) plus a model of solvation, 2 runs (2 to 5 atoms): 11 to 12 s each on 4 vCPUs (AMD EPYC)."]}